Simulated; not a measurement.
{"formula": "Cs3Y(PO4)2", "space_group": "P2_1", "property": "point defect", "of": {"defect": "N on O's site", "site": ["O", "2a", 0.4785, 0.8002, 0.2072]}, "method": {"name": "HSE06 supercell at one k-point, with the atoms held where r²SCAN left them after a search in PBEsol, and corrected for its size", "program": "VASP 6.6.1, with our DFT code for the band gap and the permittivities, and pydefect 0.10.1 for the correction"}, "notes": ["Charges from +1 to −1 were calculated, in a supercell of 56 atoms whose images lie 10.3 Å apart. There, at one mean-value k-point, away from Γ, VASP relaxed 13 defect structures with PBEsol, and then, with r²SCAN, the best at each charge that the defect held. A relaxation stops, often at its first step in the second functional, once it is predicted to gain under 4 meV more in the first or 8 meV in the second, and that gain is counted. One that runs out of steps may have up to 50 meV left. The size correction (after Kumagai and Oba) uses a static permittivity of 7.4 to 8.8 by axis. Of three sites it is on the one that is lowest at a charge of −1, by 0.24 and 0.54 eV in PBEsol. Its other charges were started only there, and on another site its levels may differ. Of the 16 sites that O has, only three were calculated.", "Each charge's spin was chosen at a k-point that splits degenerate levels, and in PBEsol unless another came close there, so a higher one may be the true one. Only the nearest neighbours are listed, so longer bonds may be left out.", "The remaining notes are on the crystal's structure and ground state.", "The gap in r²SCAN is typically 20 to 30% too narrow, by our tests."], "caution": "Some of these results are doubtful; see the notes after them.", "values": {"host_band_gap_eV": 6.26, "stable_charges": [1, 0, -1], "transition_levels": [{"charges": "+1/0", "above_valence_band_eV": 1.39, "below_conduction_band_eV": 4.87}, {"charges": "0/-1", "above_valence_band_eV": 2.89, "below_conduction_band_eV": 3.36}]}, "structure": {"cell": {"a": 10.253, "b": 10.378, "c": 10.591, "beta": 107.64}, "sites": [["Cs", "2a", 0.0099, 0, 0.2952], ["Cs", "2a", 0.0315, 0.35, 0.1659], ["Cs", "2a", 0.2728, 0.0624, 0.0662], ["Cs", "2a", 0.2811, 0.4776, 0.5184], ["Cs", "2a", 0.332, 0.5965, 0.9572], ["Cs", "2a", 0.4768, 0.8974, 0.7207], ["Y", "2a", 0.1587, 0.1453, 0.6628], ["Y", "2a", 0.3428, 0.79, 0.3361], ["P", "2a", 0.0978, 0.6704, 0.1491], ["P", "2a", 0.1334, 0.7984, 0.5762], ["P", "2a", 0.3627, 0.1351, 0.4261], ["P", "2a", 0.3991, 0.2735, 0.8464], ["O", "2a", 0.0119, 0.2486, 0.4992], ["O", "2a", 0.0228, 0.1529, 0.7928], ["O", "2a", 0.0565, 0.616, 0.0089], ["O", "2a", 0.1149, 0.9369, 0.6248], ["O", "2a", 0.1422, 0.8146, 0.1547], ["O", "2a", 0.201, 0.7119, 0.6939], ["O", "2a", 0.2185, 0.8039, 0.4783], ["O", "2a", 0.2282, 0.6024, 0.2411], ["O", "2a", 0.2672, 0.3391, 0.7559], ["O", "2a", 0.2795, 0.1238, 0.5238], ["O", "2a", 0.2908, 0.2207, 0.3088], ["O", "2a", 0.3634, 0.1266, 0.8314], ["O", "2a", 0.3854, 0.9982, 0.3764], ["O", "2a", 0.434, 0.3152, 0.9904], ["O", "2a", 0.4785, 0.8002, 0.2072], ["O", "2a", 0.4942, 0.6908, 0.4988]], "relaxed_in": "r²SCAN", "starting_structure": "a measured one from the Crystallography Open Database"}, "ground_state": {"method": "r²SCAN", "program": "our DFT code", "energy_above_hull_meV_per_atom": 0, "magnetic_order": "none"}, "notes_on_the_results": {"notes": ["VASP then ran HSE06 on three of the defect's structures and on the perfect cell, with the atoms held. Those are the states that were stable in r²SCAN or might become so, and the hybrid hasn't tested any other charge. The valence-band top is the perfect cell's highest level, moved by r²SCAN's step from its k-point to the true top, and the gap of 6.3 eV is HSE06's by our DFT code.", "As the Fermi level rises through the gap, the defect's charge goes from +1 to 0, then −1. (+1/0) lies 1.39 eV above the valence-band top and 4.87 eV below the conduction-band bottom. (0/−1) lies 2.89 eV above the valence-band top and 3.36 eV below the conduction-band bottom.", "Counting from the valence-band top, the study from r²SCAN's energies, in the same gap, has (+1/0) at 1.42 eV; (0/−1) at 2.91 eV.", "At a charge of −1, it has 1 P at 1.57 Å and 1 Y at 2.16 Å, where O had 1 P at 1.55 Å and 1 Y at 2.23 Å. At a charge of 0, with one unpaired electron and 77% of the atoms' spin on one N, it has 1 P at 1.62 Å and 1 Y at 2.33 Å, where O had 1 P at 1.55 Å and 1 Y at 2.23 Å. At a charge of +1, with two unpaired electrons and 76% of the atoms' spin on one N, it has 1 P at 1.68 Å and 1 Y at 2.49 Å, where O had 1 P at 1.55 Å and 1 Y at 2.23 Å.", "HSE06 often makes so wide a gap too narrow, by a few tenths of an eV or, in the widest, by over 2 eV, so levels may lie further from one edge or both than is given, and one just inside the true gap may be missed."], "on_the_method": {"known_error": "Only two deep acceptors' levels were checked, which were 0.06 and 0.13 eV deeper than measured."}}, "run_times": {"this_property": ["Our DFT code, r²SCAN single point (56 atoms, 12 k-points): 16 s on 16 vCPUs (AMD EPYC).", "Our DFT code, HSE06 single point with band energies (56 atoms, 6 k-points, bands at 1 k-point): 6.7 min on 32 vCPUs (Intel Xeon).", "Our DFT code, r²SCAN single point with band energies (56 atoms, 3×3×3 k-mesh, bands at 4 k-points): 20 s on 16 vCPUs (AMD EPYC).", "Our DFT code, r²SCAN DFPT Γ-point phonons, permittivity and Born charges with their ground state (56 atoms, 12 k-points, further k-points of its own for the field's response): 5.5 min on 16 vCPUs (AMD EPYC).", "pydefect, finite-size charge corrections, 14 runs: 2 to 3 s each on 4 vCPUs, summing to 37 s.", "Its runs, timed or not, include those on the perfect crystal, and the semilocal search for the defect's structures."]}}